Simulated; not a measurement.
{"formula": "Rb3TmNb2O8", "space_group": "P-3m1", "property": "effective masses", "method": {"name": "r²SCAN without spin–orbit coupling or phonons, as the bare bands' conductivity masses, averaged over each edge's carriers at 300 K", "program": "Our DFT code and BoltzTraP2 26.3.1"}, "notes": ["A carrier's mass is the harmonic mean over directions.", "The distance to the next band is the least at one k-point, among the states within 0.1 eV of the edge.", "Real 4f levels, which are left out, can lie within the gap, and then take the place of a band edge.", "The remaining notes are on the crystal's structure and ground state.", "Tm is calculated as trivalent, with its 4f electrons held in the core, so their moment and levels are left out. Its PAW file is pslibrary's, regenerated with an added f projector that was set by agreement with VASP.", "Tm's empty 4f level may really lie below the conduction band, and narrow the gap.", "The gap in r²SCAN is usually too narrow, unless a real 4f level lies inside it."], "caution": "Some of these results are doubtful; see the notes after them.", "structure": {"cell": {"a": 6.145, "c": 7.876}, "sites": [["Rb", "1a", 0, 0, 0], ["Rb", "2d", "1/3", "2/3", 0.3166], ["Tm", "1b", 0, 0, 0.5], ["Nb", "2d", "1/3", "2/3", 0.7518], ["O", "2d", "1/3", "2/3", 0.9789], ["O", "6i", 0.1687, 0.8313, 0.6674]], "relaxed_in": "r²SCAN", "starting_structure": "a calculated one from the Alexandria database"}, "values": {"electron_mass_mₑ": 1.1, "electron_masses_by_direction_mₑ": {"in the ab plane": 0.92, "along c": 2.1}, "electron_density_of_states_mass_mₑ": 1.8, "effective_density_of_conduction_states_at_300_K_per_cm3": 6.1e+19, "conduction_bottom_at": "Γ", "distance_to_the_next_conduction_band_eV": 0.0, "hole_mass_mₑ": 3.8, "hole_masses_by_direction_mₑ": {"in the ab plane": 3.8, "along c": 3.7}, "hole_density_of_states_mass_mₑ": 8.7, "effective_density_of_valence_states_at_300_K_per_cm3": 6.5e+20, "valence_top_at": "M", "distance_to_the_next_valence_band_eV": 0.0}, "ground_state": {"method": "r²SCAN", "program": "our DFT code", "energy_above_hull_meV_per_atom": 0, "magnetic_order_without_4f_moments": "none"}, "notes_on_the_results": {"notes": ["Two bands meet at the conduction bottom, to within 5 meV."], "on_the_method": {"known_error": "We have no test on bands as narrow as its holes', whose masses depend strongly on the functional, and whose real carriers often hop as small polarons."}}, "run_times": {"this_property": ["Our DFT code, r²SCAN single point with band energies, 2 runs (14 atoms, 36 k-points): 8 s (bands at 1 k-point) and 14 s (bands at 38 k-points) on 4 vCPUs (Intel Xeon).", "Our DFT code, r²SCAN single point with band energies, 4 runs (14 atoms, 36 k-points): from 17 s (bands at 266 k-points) to 31 s (bands at 233 k-points) on 16 vCPUs (Intel Xeon), summing to 95 s.", "BoltzTraP2, band interpolation and Boltzmann transport (14 atoms, 9 bands, 497 irreducible k-points): 12 s on 4 vCPUs (AMD EPYC).", "Together these used 28 vCPU-minutes."]}}